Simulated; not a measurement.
{"formula": "CuAuGa2O4", "space_group": "P-6m2", "property": "point defect", "of": {"defect": "interstitial H"}, "method": {"name": "r²SCAN supercell at one k-point, searched from several starting structures in PBEsol, corrected for its size, and set against HSE06's band edges", "program": "VASP 6.6.1, with our DFT code for the band edges and the permittivity, and pydefect 0.10.1 for the correction", "known_error": "Hydrogen's levels were 0.07 eV from measured ones on average in eight semiconductors; formation energies were 0.5 eV off for Schottky and Frenkel pairs, nearly all in halides, and a like calculation of neutral oxygen vacancies was 0.8 eV off."}, "notes": ["Charges from +1 to −1 were calculated, in a supercell of 96 atoms whose images lie 10.3 Å apart. There, at one mean-value k-point, away from Γ, VASP relaxed 13 defect structures with PBEsol, and then, with r²SCAN, the best at each charge that the defect held. A relaxation stops, often at its first step in the second functional, once it is predicted to gain under 4 meV more in the first or 8 meV in the second, and that gain is counted. One that runs out of steps may have up to 50 meV left. The size correction (after Kumagai and Oba) uses a static permittivity of 8.1 to 12.3 by axis.", "Only its likeliest places were calculated, so a lower one may have been missed. Only the nearest neighbours are listed, so longer bonds may be left out.", "The remaining notes are on the crystal's structure and ground state.", "r²SCAN binds monovalent Cu in oxides too weakly against divalent Cu and the metal, by about 0.1 eV for each Cu atom in our test against measurement. So it makes Cu₂O unstable against CuO and Cu, though the real one is stable.", "r²SCAN puts Cu's and Ag's filled d levels too high, so such a compound's gap is typically 0.8 to 1.5 eV too narrow, and can close."], "caution": "Some of these results are doubtful; see the notes after them.", "values": {"host_band_gap_eV": 1.49, "stable_charges": [1, 0], "transition_levels": [{"charges": "+1/0", "above_valence_band_eV": 0.77, "below_conduction_band_eV": 0.73}], "formation_energy_with_fermi_level_at_valence_band_top_eV": {"+1": 1.06, "0": 1.83, "-1": 3.42}, "formation_energy_with_fermi_level_in_mid_gap_eV": 1.81, "growth_for_these_energies": {"favours_the_defect": "most", "chemical_potentials_from_elements_at_0_K_eV": {"H": -0.97}, "in_equilibrium_with": ["the phases into which the crystal would decompose, in its place", "elemental Au", "solid CuO from the Materials Project", "solid Ga₂O₃ from the Materials Project", "solid CuAu₂ from Alexandria", "solid GaO(OH) from the Materials Project"]}, "unpaired_electrons": {"+1": 0, "0": 1}, "capture_of_a_carrier": {"charge_before": 0, "captures": "hole", "zero_phonon_line_eV": 0.77, "relaxation_energy_eV": 0.34, "mean_phonon_energy_meV": null, "huang_rhys_factor": null, "classical_barrier_to_nonradiative_capture_eV": null, "emission_peak_if_radiative_eV": 0.42, "emission_width_at_300_K_eV": 0.34}}, "structure": {"cell": {"a": 2.986, "c": 11.879}, "sites": [["Cu", "1a", 0, 0, 0], ["Au", "1d", "1/3", "2/3", 0.5], ["Ga", "2i", "2/3", "1/3", 0.2402], ["O", "2g", 0, 0, 0.1556], ["O", "2h", "1/3", "2/3", 0.3236]], "relaxed_in": "r²SCAN", "starting_structure": "a calculated one from the Open Quantum Materials Database"}, "ground_state": {"method": "r²SCAN", "program": "our DFT code", "energy_above_hull_meV_per_atom": 77, "magnetic_order": "none"}, "notes_on_the_results": {"notes": ["Aligned by the mean electrostatic potential, HSE06's valence-band top lies 0.51 eV below r²SCAN's, and its conduction-band bottom 0.31 eV above r²SCAN's, whose gap is 0.67 eV with the supercell's settings. These values leave out spin–orbit coupling, which narrows the ground state's gap by 0.09 eV. Unless it is said below, a deep level stays put while those edges move, so its depth changes by that edge's shift.", "No negative state was found to be stable in the gap (though the crossing (0/−1) lies only 0.10 eV inside the conduction band).", "At a charge of +1, it has 3 Au at 1.78 to 1.84 Å. At a charge of 0, with one unpaired electron and 73% of the atoms' spin on three Cu and one H, it has 3 Cu at 1.70 Å.", "These energies put the crystal 77 meV per atom above its competing phases of other formulas, so it is taken as level with them, which narrows the chemical potentials' range or fixes them. From H₂ gas at 1000 K and 1 bar, whatever else that would form, H⁺ costs 0.80 eV with the Fermi level at the valence-band top.", "At a charge of 0 the defect can capture a hole from the valence-band top, which frees 0.77 eV. The atoms then rearrange, by 7.1 amu^½ Å in mass-weighted distance, and give 0.34 eV to phonons, so the emission peaks at 0.42 eV. Of that relaxation, 0.07 eV is the correction for the cell's size, mostly for the ions' polarisation beyond it. The motion and its forces are only those within the cell. An atom moves by 1.5 Å or more, so that distance is too long if a like site lies nearer. By the forces that set off that motion, the phonons' mean energy is 40 meV, and so the Huang–Rhys factor is 8.6. That makes the band 0.27 eV wide at half its height in the cold, and 0.34 eV at 300 K. The two states' parabolas cross 0.13 eV up, which is the classical barrier to capture without light. Any error in HSE06's gap passes into these energies. One pair of parabolas doesn't describe so long a move, so the phonons' energy, the Huang–Rhys factor and the barrier can't be trusted. In our tests in GaN, this method's emission peaks were 0.15 to 0.9 eV too low.", "H₂ and O₂ are taken as no richer than at 1000 K and 1 bar, and all else is at 0 K. Steam and hydrogen's other gaseous compounds are counted only as solids at 0 K, so in a crystal that hydrogen reduces easily the true formation energy is higher. No growth is in equilibrium with so unstable a crystal. Its own atoms' chemical potentials are on average 0.08 eV higher than those that are used, and one element's may be many times that, which would shift the formation energies, but not the levels."]}, "run_times": {"this_property": ["Our DFT code, r²SCAN single point (8 atoms, 128 k-points): 10 s on 4 vCPUs (Intel Xeon).", "Our DFT code, HSE06 single point with band energies (8 atoms, 243 k-points, bands at 2 k-points): 48 s on 16 vCPUs (Intel Xeon).", "Our DFT code, r²SCAN single point with band energies (8 atoms, 300 k-points, bands at 4 k-points): 9 s on 4 vCPUs (Intel Xeon).", "Our DFT code, r²SCAN DFPT Γ-point phonons, permittivity and Born charges with their ground state (8 atoms, 243 k-points, further k-points of its own for the field's response): 52 s on 16 vCPUs (Intel Xeon).", "pydefect, finite-size charge corrections, 15 runs: 2 to 3 s each on 4 vCPUs (Intel Xeon), summing to 33 s.", "Its runs, timed or not, include those on the perfect crystal, and any on an element, but not those behind its hull of competing phases."]}}